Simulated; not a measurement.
{"formula": "ScWN3", "space_group": "P2_1/m", "property": "electronic permittivity and Born charges", "method": {"name": "HSE06 perturbation theory, with the ions held, on the structure from r²SCAN", "program": "dft", "known_error": "In our tests of HSE06 on 19 crystals without moments, the electronic permittivity was typically 2% from the measured one, and at worst 35% too low."}, "notes": ["The indices and the reflectance, at normal incidence, hold well below the gap and above the vibrations, and the polarisability is by Clausius and Mossotti's relation. A single permittivity is a mean over directions, and the single index and the reflectance follow from the mean electronic permittivity. The principal indices are listed lowest first, and the birefringence is their spread.", "Tensors have x along a and y in the plane of a and b, and a Born tensor is that of the atom at its site's listed position, with a row for each direction of the field. An element's sites are numbered in the structure's order.", "The structure's stability wasn't tested in HSE06.", "The values leave out spin–orbit coupling.", "The remaining notes are on the crystal's structure and ground state.", "The gap in r²SCAN is typically 20 to 30% too narrow, by our tests."], "caution": "Some of these results are doubtful; see the notes after them.", "structure": {"cell": {"a": 5.458, "b": 3.319, "c": 7.559, "beta": 99.1}, "sites": [["Sc", "2e", 0.2328, 0.25, 0.4198], ["W", "2e", 0.3237, 0.25, 0.8229], ["N", "2e", 0.0397, 0.25, 0.6559], ["N", "2e", 0.5338, 0.25, 0.654], ["N", "2e", 0.6948, 0.25, 0.0559]], "relaxed_in": "r²SCAN", "starting_structure": "a calculated one from the Alexandria database"}, "values": {"electronic_permittivity": 7.01, "refractive_index": 2.65, "principal_refractive_indices": [2.43, 2.695, 2.805], "birefringence": 0.375, "reflectance_below_the_gap": 0.204, "electronic_polarisability_Å3_per_formula_unit": 10.8, "electronic_permittivity_tensor": [[6.83, 0, 0.63], [0, 7.87, 0], [0.63, 0, 6.34]], "born_charges_e": [{"site": "Sc", "mean": 3.74, "tensor": [[4.75, 0, 0.26], [0, 3.37, 0], [0, 0, 3.09]]}, {"site": "W", "mean": 6.12, "tensor": [[4.85, 0, 1.03], [0, 7.75, 0], [1.49, 0, 5.75]]}, {"site": "N1", "mean": -3.29, "tensor": [[-4.51, 0, -2.46], [0, -2.13, 0], [-1.37, 0, -3.23]]}, {"site": "N2", "mean": -2.86, "tensor": [[-3.96, 0, 1.71], [0, -1.73, 0], [0.78, 0, -2.9]]}, {"site": "N3", "mean": -3.71, "tensor": [[-1.14, 0, -0.53], [0, -7.26, 0], [-0.9, 0, -2.72]]}]}, "ground_state": {"method": "r²SCAN", "program": "dft", "energy_above_hull_meV_per_atom": 28, "magnetic_order": "none"}, "notes_on_the_results": {"notes": ["Where the gap without exact exchange is narrow or closed, as it is here, HSE06's electronic permittivity can be far off."]}, "run_times": {"this_property": ["HSE06 single point (10 atoms, 60 k-points): 16 s on 16 vCPUs (Intel Xeon).", "HSE06 DFPT permittivity and Born charges with their ground state (10 atoms, 60 k-points, further k-points of its own for the field's response): 2.6 min on 16 vCPUs (Intel Xeon).", "Together these used 46 vCPU-minutes."]}}